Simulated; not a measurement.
{"formula": "LuCu3Fe4O12", "space_group": "Im-3", "property": "band gap", "method": {"name": "HSE06, without phonons or spin–orbit coupling", "program": "dft", "known_error": "In our tests on 44 magnetic insulators of 3d metals, HSE06 missed the measured gap, mostly an edge of absorption, by 0.7 eV on average, and was usually too wide."}, "notes": ["Whether the gap is direct is judged in the zone of the magnetic cell, which is twice as large as the crystal's primitive cell and folds its bands.", "The remaining notes are on the crystal's structure and ground state.", "The measured crystal that matches it was made under high pressure, and may be only metastable at normal pressure.", "r²SCAN binds monovalent Cu in oxides too weakly against divalent Cu and the metal, by about 0.1 eV for each Cu atom in our test against measurement. So it makes Cu₂O unstable against CuO and Cu, though the real one is stable.", "r²SCAN+U can choose the wrong magnetic order, or give one to a crystal that really has none."], "values": {"band_gap_eV": 2.04, "gap_type": "direct", "least_direct_gap_eV": 2.04, "sizes_of_the_largest_moments_within_atomic_spheres_μB": {"Fe": 3.97}}, "structure": {"cell": {"a": 7.351}, "sites": [["Lu", "2a", 0, 0, 0], ["Cu", "6b", 0, 0.5, 0.5], ["Fe", "8c", 0.25, 0.25, 0.25], ["O", "24g", 0, 0.1642, 0.3074]], "relaxed_in": "r²SCAN+U (U = 2.5 eV on Fe)", "starting_structure": "a measured one from the Crystallography Open Database"}, "ground_state": {"method": "r²SCAN+U", "program": "dft", "energy_above_hull_meV_per_atom": 43, "band_gap_eV": 0.96, "magnetic_order": "antiferromagnetic"}, "run_times": {"this_property": ["HSE06 single point with band energies (40 atoms, 3×3×3 k-mesh, bands at 3 k-points, spin-polarised): 73 s on 32 vCPUs (AMD EPYC)."]}}